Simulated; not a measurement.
{"formula": "CaTeF6", "space_group": "Fm-3m", "property": "dielectric response", "method": {"name": "r²SCAN perturbation theory, at 0 K", "program": "dft", "known_error": "In our tests against measurements, in r²SCAN, electronic permittivities of main-group and closed-shell compounds were typically 4% too high (65 crystals), and static ones under 20 were 4% off (85, mostly measured at room temperature)."}, "notes": ["The indices and the reflectance, at normal incidence, hold well below the gap and above the vibrations, and the polarisability is by Clausius and Mossotti's relation.", "Tensors have x along a and y in the plane of a and b, and a Born tensor is that of the atom at its site's listed position, with a row for each direction of the field.", "The listed frequencies are harmonic, at Γ and transverse, with each degenerate set given once, and a negative one is imaginary. Stability away from Γ wasn't calculated.", "The values leave out spin–orbit coupling.", "The remaining notes are on the crystal's structure and ground state.", "The gap of a halide in r²SCAN is typically 25 to 35% too narrow, by our tests.", "With spin–orbit coupling a gap in r²SCAN is usually too narrow, so it needn't be nearer the real one than the gap without."], "caution": "Some of these results are doubtful; see the notes after them.", "values": {"static_permittivity": 6.63, "electronic_permittivity": 2.12, "ionic_permittivity": 4.51, "refractive_index": 1.46, "principal_refractive_indices": [1.457, 1.457, 1.457], "birefringence": 0.0, "reflectance_below_the_gap": 0.035, "electronic_polarisability_Å3_per_formula_unit": 10.6, "static_permittivity_tensor": [[6.63, 0, 0], [0, 6.63, 0], [0, 0, 6.63]], "electronic_permittivity_tensor": [[2.12, 0, 0], [0, 2.12, 0], [0, 0, 2.12]], "born_charges_e": [{"site": "Ca", "mean": 2.81}, {"site": "Te", "mean": 4.7}, {"site": "F", "mean": -1.25, "tensor": [[-2.9, 0, 0], [0, -0.43, 0], [0, 0, -0.43]]}], "infrared_active_frequencies_cm-1": [69, 256, 320], "permittivity_that_each_adds": [0.13, 1.59, 2.79], "other_optical_frequencies_cm-1": [-19, 101, 178, 423, 576], "highest_polar_longitudinal_frequency_cm-1": 528}, "structure": {"cell": {"a": 8.66}, "sites": [["Ca", "4a", 0, 0, 0], ["Te", "4b", 0.5, 0.5, 0.5], ["F", "24e", 0.2602, 0, 0]], "relaxed_in": "r²SCAN", "starting_structure": "a calculated one, made by putting other elements into a structure from the Materials Project or the Crystallography Open Database and relaxing it with the learned potential PET-OMat"}, "ground_state": {"method": "r²SCAN", "program": "dft", "energy_above_hull_meV_per_atom": 105, "magnetic_order": "none"}, "notes_on_the_results": {"notes": ["Of the 4.51 that the ions add to the mean permittivity, 2.79 comes from the vibration at 320 cm⁻¹ (kinetic energy 62% F and 38% Te) and 1.59 from that at 256 cm⁻¹ (82% Ca and 10% F).", "The lowest optical vibration's kinetic energy is 100% F, and the highest one's 100% F.", "The lowest frequency is too near zero to tell whether the crystal would distort, since for such a vibration a real one under 29 cm⁻¹ can't be told from an imaginary one.", "The structure's symmetry forbids piezoelectricity."]}, "run_times": {"this_property": ["r²SCAN DFPT Γ-point phonons, permittivity and Born charges with their ground state (8 atoms, 4×4×4 k-mesh, further k-points of its own for the field's response): 38 s on 4 vCPUs (AMD EPYC)."]}}